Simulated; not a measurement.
{"formula": "CoNi", "space_group": "P-3m1", "property": "orbital make-up of the electronic states", "method": {"name": "r²SCAN, with Löwdin's projections of the states", "program": "our DFT code", "known_error": "In our tests on 61 crystals, our DFT code and VASP agreed within 0.05 eV on a centre and 1 point on a share nine times in ten, but another choice of orbitals often changes a share by 10 to 60% of itself, and typically moves a centre by 0.1 eV, or by 0.3 for an early metal's d and 0.7 for a metal's p."}, "notes": ["Our DFT code projects the states on free atoms' orbitals, made orthogonal by Löwdin's method, and our own script averages over energy, so counts and shares are approximate.", "A shell's centre is the mean energy of the middle 80% of its filled states, over all its element's atoms, and its marks are the means around their 10% and 90% points. Its count includes its share of the bonds, so a formally empty shell has one too.", "Energies are from the Fermi level, and states are counted down to −12 eV. A shell may have gaps between its marks, so its centre is a mean and needn't be a level. Weight in a distant band can pull a mark far out, and the centre too.", "Densities of states are of both spins, and are converged to about 5%, except beside narrow peaks and in dips. Those at the Fermi level are averaged over about 0.1 eV, so beside a steep edge they take in its tail.", "The rest of the states lies in shells that aren't named, such as most elements' outer s, or in no orbital, as between the atoms. Most metals' empty p shells aren't projected on, so their neighbours' counts and shares take in part of that weight.", "The remaining notes are on the crystal's structure and ground state.", "r²SCAN puts the magnetic metals Cr, Fe and Co too low in energy beside many of their compounds, so one that has been made can seem unstable, most of all where that element is among its competing phases.", "r²SCAN can give a metal moments that are too large, or that the real one lacks, and can choose the wrong order."], "structure": {"cell": {"a": 2.467, "c": 8.044}, "sites": [["Co", "2d", "1/3", "2/3", 0.122], ["Ni", "2d", "1/3", "2/3", 0.6268]], "relaxed_in": "r²SCAN", "starting_structure": "a calculated one from the Alexandria database"}, "values": {"filled_shells": {"Co 3d": {"electrons_per_atom": 7.8, "centre_eV": -2.86, "lower_mark_eV": -5.1, "upper_mark_eV": -0.9}, "Ni 3d": {"electrons_per_atom": 8.8, "centre_eV": -2.43, "lower_mark_eV": -4.4, "upper_mark_eV": -0.9}}, "states_at_the_fermi_level_per_eV_per_atom": 0.72, "mean_states_per_eV_per_atom_in_ranges_from_the_fermi_level": {"−1.5 to 0 eV": 1.45, "−0.3 to 0 eV": 0.76, "0 to 0.3 eV": 0.81, "0 to 1.5 eV": 0.95}, "shares_at_the_fermi_level_percent": {"Ni 3d": 50, "Co 3d": 36, "the rest": 13}, "states_at_the_fermi_level_per_eV_per_atom_of_its_element": {"Co 3d": 0.52, "Ni 3d": 0.72}}, "ground_state": {"method": "r²SCAN", "program": "our DFT code", "energy_above_hull_meV_per_atom": 22, "magnetic_order": "ferromagnetic"}, "notes_on_the_results": {"notes": ["Within 1.5 eV of the Fermi level the density of states, per eV and atom and averaged over about 0.1 eV, is highest (3.08) at −1.35 eV. It stays above half of that from −2.23 to −1.02 eV, which reaches beyond those 1.5 eV. Within 1.5 eV of the Fermi level it is lowest (0.50) at the upper end of that range.", "The remaining notes are on the crystal's structure and ground state.", "The crystal lies 22 meV per atom above another structure of this formula, one from our own calculations in space group Pmma."]}, "run_times": {"this_property": ["Our DFT code, r²SCAN single point with density of states (4 atoms, 1,280 k-points, 7,200-point k-mesh for the density of states, spin-polarised): 23 s on 16 vCPUs (AMD EPYC)."]}}